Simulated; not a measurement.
{"material": "P6/mmm LaCu₂(0001) on I4/mcm CuAl₂(110)", "family": "joints between two conductors", "design": {"substrate": "CuAl2", "film": "LaCu2", "fit": 1}, "method": "One abrupt interface between two stoichiometric slabs in vacuum, at 0 K, with the film strained to the substrate. Indices are on the axes of each space group's standard setting. Each crystal was relaxed beforehand in r²SCAN+rVV10 in VASP. The learned potential PET-MAD ranked its faces and endings, and with D3 chose the arrangement, and but for magnetic metals and some other magnets set the film's thinning and inner displacements and each slab's far face, which DFT holds as they are. r²SCAN+rVV10 in our DFT code (PAW, 480 eV, dipole correction) relaxed up to 6 Å on each side of the interface, and the same atoms of each slab alone, for up to three pairs of endings. The values are those of the pair with the highest work of separation less the cost of its two cuts, which is the potential's less what the bare slabs gain in DFT.", "check_against_measurements": {"summary": "The works were compared with published values for 30 pairs. The 6 pairs of solid elements, whose values rest on estimated surface energies, were 0.27 J/m² off (root mean square), but the 24 of a metal on a carbide, nitride or boride, mostly measured as liquid drops and then raised by 28% (the median by which the solid metals' calculated surface energies exceed their liquids' measured surface tensions), were 1.3 J/m² too high on average, and their differences hardly beat predicting none (1.15 against 1.26 J/m²). The work functions of 41 faces, nearly all of elements, were 0.31 eV off, and 0.11 eV too low on average. Works between other compounds, and the distance, are unchecked. About a fifth of the library was added after this comparison: most of its magnets, ordered alloys and semimetals, every crystal of over 24 atoms, and those with Pr, Nd or a noble gas.", "properties": {"work of separation": {"bar": "missed, with an error in a change of 1.18 J/m², against a bar of 0.45 and 1.44 for predicting no change", "least_change_taken_as_resolved": "1.45 J/m²"}, "contact potential": {"bar": "missed, with an error in a change of 0.41 eV, against a bar of 0.30 and 0.82 for predicting no change", "least_change_taken_as_resolved": "0.45 eV"}}}, "warnings": ["Nothing tests how far the two crystals would react in time, or whether this interface could be grown. Other faces, endings or oxygen contents can give very different values."], "caution": "Some of these results are doubtful; see the notes after them.", "substrate": {"formula": "CuAl2", "space_group": "I4/mcm", "lattice_lengths_A": [5.99, 5.99, 4.791], "face": "(110)", "cells_in_the_ending": 1, "outer_planes_before_relaxing": "Al₂, Al at 1.3 Å, Cu₂ at 2.1 Å, Al at 2.9 Å", "on_the_relaxed_bare_face": "each element's outermost atom lies at a depth of 0.0 Å for Al and 2.2 Å for Cu", "bare_work_function_eV": 4.49}, "film": {"formula": "LaCu2", "space_group": "P6/mmm", "lattice_lengths_A": [4.283, 4.283, 3.848], "face": "(0001)", "cells_in_the_ending": 1, "outer_planes_before_relaxing": "Cu₂, La at 1.9 Å", "on_the_relaxed_bare_face": "each element's outermost atom lies at a depth of 0.0 Å for Cu and 1.8 Å for La", "note": "The lattice lengths are the unstrained crystal's, and the bare levels the strained film's.", "bare_work_function_eV": 4.3}, "fit": "4 cells of LaCu₂(0001) on 3 of CuAl₂(110), with [2-1-10] along [1-13], in 60.9 Å² and 90 atoms; the film is strained by −1.1% and −3.1% in the plane and +3.6% along its normal", "values": {"work_of_separation_J_per_m2": 2.78, "shortest_distance_across_A": 2.33, "contact_potential_eV": -0.18}, "standard_errors": {}, "definitions": {"work_of_separation_J_per_m2": "The energy to part the interface into two relaxed slabs, with the film still strained.", "shortest_distance_across_A": "The shortest distance between an atom of the substrate and one of the film.", "contact_potential_eV": "The film's work function less the substrate's, on the bare faces that join."}, "search": ["the learned potential PET-MAD, with D3's dispersion, relaxed 32 placings of 4 pairs of endings, and has a work of separation of 3.14 J/m² for this one", "CuAl₂ ends, before relaxing and in one cell of its face, in Al₂, Al at 1.3 Å, Cu₂ at 2.1 Å, Al at 2.9 Å", "LaCu₂ ends, before relaxing and in one cell of its face, in Cu₂, La at 1.9 Å"], "other_endings": ["in the same DFT with CuAl₂ ending in Al, Cu₂ at 0.8 Å, Al at 1.5 Å, Al₂ at 2.9 Å, which ranks 0.25 J/m² behind: contact potential −0.09 eV and work of separation 2.50 J/m², with a bare work function of 4.40 eV for CuAl₂ and Cu–Al nearest across (its joined cell's furthest atom, of Cu, moved 0.54 Å)", "in the same DFT with LaCu₂ ending in La, Cu₂ at 1.9 Å, which ranks 0.79 J/m² behind: contact potential −1.64 eV and work of separation 1.98 J/m², with a bare work function of 2.84 eV for LaCu₂ and La–Al nearest across (its joined cell's furthest atom, of La, moved 0.51 Å)"], "bonding": "shortest distance across 2.33 Å (Cu–Al, the film's atom first); contacts within 1.17 times their covalent radii and 0.7 Å of both atoms' shortest: Cu–Al 42.7 per nm² at 2.33–2.77 Å, Cu–Cu 4.9 per nm² at 2.82–3.07 Å", "structure": {"cell_A": [[7.187, 4.236, 0.0], [-7.187, 4.236, 0.0], [0.0, 0.0, 35.84]], "symbols": "Al Cu Cu Al Al Al Al Cu Cu Al Al Al Al Cu Cu Al Al Al Al Cu Cu Al Al Al Al Cu Cu Al Al Al Al Cu Cu Al Al Al Al Cu Cu Al Al Al Al Cu Cu Al Al Al Al Cu Cu Al Al Al La Cu Cu La Cu Cu La Cu Cu La Cu Cu La Cu Cu La Cu Cu La Cu Cu La Cu Cu La Cu Cu La Cu Cu La Cu Cu La Cu Cu", "substrate_atoms": 54, "positions_from_the_learned_potential_A": [[2.39, 6.36, 7.01], [-5.99, 4.24, 7.45], [-3.59, 4.24, 7.45], [-0.0, 6.35, 8.16], [-4.79, 3.49, 9.55], [2.39, 4.99, 9.55], [0.0, 6.35, 10.89], [-3.59, 4.24, 11.64], [-5.99, 4.24, 11.64], [2.4, 6.35, 12.41], [0.01, 7.74, 13.77], [0.03, 5.03, 13.75], [2.37, 6.27, 15.04], [-5.96, 4.15, 15.91], [-3.61, 4.09, 15.88], [-0.13, 6.41, 16.7], [2.34, 6.76, 17.77], [2.24, 3.71, 18.42], [-2.4, 6.36, 7.01], [3.59, 4.24, 7.45], [5.99, 4.24, 7.45], [2.4, 2.12, 8.16], [4.79, 3.49, 9.55], [-2.4, 4.99, 9.55], [2.4, 2.12, 10.89], [5.99, 4.24, 11.64], [3.59, 4.24, 11.64], [-2.4, 6.35, 12.41], [2.4, 3.53, 13.81], [-4.78, 4.99, 13.74], [-2.3, 6.49, 15.02], [3.62, 4.31, 16.13], [6.03, 4.38, 15.86], [2.49, 2.1, 16.15], [5.2, 3.85, 18.17], [-2.53, 5.37, 17.65], [-0.0, 2.12, 7.01], [-1.2, 4.24, 7.45], [1.2, 4.24, 7.45], [-2.4, 2.12, 8.16], [-0.0, 3.49, 9.55], [-0.0, 0.75, 9.55], [-2.4, 2.12, 10.89], [1.2, 4.24, 11.64], [-1.2, 4.24, 11.64], [0.0, 2.12, 12.41], [-2.41, 3.46, 13.74], [4.77, 5.01, 13.78], [-0.06, 2.22, 14.97], [-1.23, 4.33, 15.76], [1.18, 4.24, 16.06], [-2.29, 2.2, 16.91], [-0.4, 3.97, 18.07], [0.3, 1.54, 17.52], [5.15, 4.13, 28.83], [-6.83, 4.13, 27.12], [-0.83, 6.25, 27.13], [5.14, 4.13, 25.1], [-6.84, 4.05, 23.4], [-0.9, 6.11, 23.1], [5.4, 4.13, 21.41], [0.41, 7.96, 18.73], [-0.9, 6.06, 19.3], [1.56, 2.01, 28.83], [-3.24, 6.25, 27.12], [-4.43, 4.13, 27.13], [1.55, 2.01, 25.1], [-3.39, 6.29, 22.73], [-4.44, 4.14, 23.24], [1.23, 1.46, 21.01], [-3.32, 6.49, 19.65], [-4.75, 4.95, 18.29], [1.56, 6.25, 28.83], [-3.24, 2.01, 27.12], [2.76, 4.13, 27.13], [1.55, 6.25, 25.1], [-3.26, 2.02, 23.19], [2.73, 4.17, 23.27], [1.55, 6.44, 21.11], [3.72, 5.49, 19.23], [2.63, 3.84, 20.93], [-2.04, 4.13, 28.83], [0.35, 4.13, 27.12], [-0.83, 2.01, 27.13], [-2.05, 4.13, 25.1], [0.38, 4.06, 22.72], [-0.84, 2.04, 23.25], [-2.39, 4.02, 21.02], [0.31, 4.05, 20.26], [-1.2, 1.94, 19.26]], "relaxed_positions_A": [[2.39, 6.36, 7.01], [-5.99, 4.24, 7.45], [-3.59, 4.24, 7.45], [-0.0, 6.35, 8.16], [-4.79, 3.49, 9.55], [2.39, 4.99, 9.55], [0.0, 6.35, 10.89], [-3.59, 4.24, 11.64], [-5.99, 4.24, 11.64], [2.4, 6.35, 12.41], [0.02, 7.74, 13.77], [0.04, 5.04, 13.75], [2.4, 6.28, 15.09], [-5.94, 4.16, 15.92], [-3.58, 4.08, 15.89], [-0.09, 6.42, 16.75], [2.37, 6.81, 17.87], [2.21, 3.76, 18.46], [-2.4, 6.36, 7.01], [3.59, 4.24, 7.45], [5.99, 4.24, 7.45], [2.4, 2.12, 8.16], [4.79, 3.49, 9.55], [-2.4, 4.99, 9.55], [2.4, 2.12, 10.89], [5.99, 4.24, 11.64], [3.59, 4.24, 11.64], [-2.4, 6.35, 12.41], [2.42, 3.53, 13.82], [-4.77, 4.98, 13.76], [-2.28, 6.52, 15.05], [3.65, 4.31, 16.1], [6.05, 4.41, 15.85], [2.5, 2.11, 16.2], [5.24, 3.85, 18.16], [-2.53, 5.37, 17.66], [-0.0, 2.12, 7.01], [-1.2, 4.24, 7.45], [1.2, 4.24, 7.45], [-2.4, 2.12, 8.16], [-0.0, 3.49, 9.55], [-0.0, 0.75, 9.55], [-2.4, 2.12, 10.89], [1.2, 4.24, 11.64], [-1.2, 4.24, 11.64], [0.0, 2.12, 12.41], [-2.39, 3.47, 13.74], [4.78, 5.03, 13.78], [-0.03, 2.24, 15.0], [-1.21, 4.37, 15.77], [1.2, 4.25, 16.07], [-2.28, 2.2, 16.96], [-0.4, 3.94, 18.08], [0.29, 1.48, 17.56], [5.13, 4.07, 28.95], [-6.86, 4.08, 27.24], [-0.86, 6.19, 27.25], [5.12, 4.07, 25.22], [-6.86, 4.02, 23.48], [-0.93, 6.06, 23.21], [5.4, 4.1, 21.45], [0.42, 7.95, 18.84], [-0.9, 6.03, 19.32], [1.53, 1.95, 28.95], [-3.26, 6.19, 27.24], [-4.45, 4.08, 27.25], [1.52, 1.96, 25.22], [-3.39, 6.24, 22.87], [-4.44, 4.09, 23.33], [1.25, 1.44, 21.06], [-3.33, 6.55, 19.6], [-4.75, 4.98, 18.35], [1.53, 6.19, 28.95], [-3.26, 1.96, 27.24], [2.74, 4.08, 27.25], [1.52, 6.19, 25.22], [-3.28, 1.96, 23.27], [2.7, 4.12, 23.32], [1.51, 6.38, 21.21], [3.74, 5.45, 19.28], [2.62, 3.82, 20.97], [-2.06, 4.07, 28.95], [0.33, 4.08, 27.24], [-0.86, 1.96, 27.25], [-2.07, 4.07, 25.22], [0.34, 4.02, 22.8], [-0.87, 2.0, 23.34], [-2.46, 3.99, 20.98], [0.27, 3.99, 20.31], [-1.18, 1.91, 19.32]], "largest_force_eV_per_A": 0.029}, "notes_on_the_results": {"warnings": ["The joined cell has rearranged, moving an atom of Al in CuAl₂ by 1.3 Å and an atom of Cu in LaCu₂ by 1.7 Å, and another search could end elsewhere.", "In the joined cell, through much of the slab of LaCu₂, some distances between neighbours have changed by about 0.5 Å beyond any strain, so it may no longer have the structure that is named."]}, "run_times": ["structure search with the learned potential PET-MAD and D3 (90 atoms): 226 s on 16 vCPUs (AMD EPYC).", "r²SCAN+rVV10 relaxation of a slab in our DFT code, 4 runs (36 to 90 atoms): 114 to 511 s each on 16 vCPUs (AMD EPYC, Intel Xeon).", "r²SCAN+rVV10 single point of a slab in our DFT code, 4 runs (36 to 90 atoms): 290 to 1,861 s each on 16 vCPUs (AMD EPYC, Intel Xeon).", "r²SCAN+rVV10 relaxation of a slab in our DFT code, 3 runs (54 to 90 atoms): 43 to 121 s each on 16 vCPUs (AMD EPYC, Intel Xeon).", "r²SCAN+rVV10 single point of a slab in our DFT code, 3 runs (54 to 90 atoms): 52 to 210 s each on 16 vCPUs (AMD EPYC, Intel Xeon)."]}